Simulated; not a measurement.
{"formula": "V6NiGa", "space_group": "Pm-3", "property": "optical response and colour of a metal", "method": {"name": "r²SCAN", "program": "dft", "known_error": "In our tests on 21 metals, its reflectance near 633 nm missed the measured one by 4 percentage points in the median, but by 19 to 28 in copper, TiN and AuAl₂, and in an earlier test by 38 in VN."}, "notes": ["The spectrum is that of independent particles, without local fields or spin–orbit coupling. The free electrons' damping isn't calculated, but taken as 0.1 eV. The transitions between bands are smeared by 0.1 eV, and their lifetimes, which would smooth peaks and dips, are left out.", "A reflectance is a flat surface's at normal incidence, and the colour is that of its mirror reflection in daylight. They and ε are means over polarisations. The film is free-standing and has that mean ε, and the sunlight is AM1.5G. The sphere is far smaller than the wavelength, and a value for a range is a mean over photon energy.", "These are the figures of the magnetic order that is given, and can change much with that order. The plasma energy and colour can be far off if the moments are false.", "The lowest plasmon is taken as the first energy at which ε₁ rises through zero with an ε₂ under 2, or under 5 if that zero is sharp. The strongest peak of energy loss can lie far higher. Over 8 eV ε₁ often grazes zero, so the plasmon can be many eV wide, and another zero could have counted. Its energy hasn't been tested against measurement."], "caution": "The crystal's structure or ground state is in some doubt; see the notes after the results.", "structure": {"cell": {"a": 4.696}, "sites": [["V", "6f", 0.2428, 0, 0.5], ["Ni", "1a", 0, 0, 0], ["Ga", "1b", 0.5, 0.5, 0.5]], "relaxed_in": "r²SCAN", "starting_structure": "a calculated one from the Open Quantum Materials Database"}, "values": {"unscreened_plasma_energy_of_free_electrons_eV": 3.24, "lowest_plasmon_eV": 18.73, "interband_onset_eV": null, "reflectance_percent": {"450 nm": 59, "550 nm": 66, "633 nm": 68, "650 nm": 69}, "permittivity_at_633_nm": {"ε1": -12, "ε2": 32}, "interband_ε2": {"0.5 eV": 91, "0.75 eV": 76, "1 eV": 68, "1.25 eV": 53, "1.5 eV": 52, "2 eV": 31, "3 eV": 18, "5 eV": 9.5}, "plasmonic_quality_−ε1/ε2_at_633_nm": 0.38, "colour_CIELAB": {"L*": 85, "a*": -1, "b*": 6, "C*": 6}, "sunlight_absorbed_by_an_opaque_piece_percent": 33, "daylight_through_a_10_nm_film_percent": 15, "absorption_of_a_small_sphere_in_water_um2_per_um3": {"400 to 700 nm": 12, "700 to 1350 nm": 2.7}, "mean_interband_ε2_from_800_to_2500_nm": 65}, "ground_state": {"method": "r²SCAN", "program": "dft", "energy_above_hull_meV_per_atom": 35, "magnetic_order": "ferromagnetic"}, "notes_on_the_results": {"notes": ["The mean ε₁ first rises through zero at 0.56 eV, but with an ε₂ of 88 that is too damped to count as a plasmon. The lowest zero that is sharp, or has little loss, is the plasmon at 18.73 eV.", "Up to 8 eV, the mean ε₂ of the transitions between bands has a local peak of 15 at 4.5 eV. It is already over 1 at 0.3 eV, the lowest energy that is looked at, so no onset is given. A clear window, in which it stays under 1 just above the plasmon, is looked for only where the plasmon lies under 5 eV.", "The absorption of a small sphere of it in water has no strong, clear peak between 0.5 and 5 eV, but rises to 51 μm² per μm³ by 5 eV. The sphere's plasmon needs ε₁ near −3.5 and a small ε₂.", "The remaining notes are on the crystal's structure and ground state.", "DFT often gives a metal weak moments that the real one lacks, so this one's may not be real."]}, "run_times": {"this_property": ["r²SCAN single point with independent-particle optics (8 atoms, 864 k-points, 127 bands, k·p interpolation between the k-points, spin-polarised): 1.8 min on 4 vCPUs (AMD EPYC)."]}}